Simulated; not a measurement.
{"what": "The passage of one Mn atom through graphene with no defect, at 6% biaxial tension.", "series": ["Metals through graphene with no defect, at 6% biaxial tension (the metal changes)", "Mn through graphene with no defect, under biaxial tension (the strain changes)"], "method": "Plane-wave PAW DFT in our DFT code, with a smooth cutoff about 480 eV, Gaussian smearing of 0.05 eV, a dipole correction and a search for lower electronic states at each minimum and top. Structures, and every value that names no other method, are from r²SCAN+rVV10 on a shifted 2×2 k-mesh, at its own lattice constant. The values of HSE06+rVV10, rev-vdW-DF2, RPBE are single points at those structures, and not their own minima or saddles. HSE06's rVV10 has our DFT code's own fitted damping. RPBE has no dispersion. Each value under energies includes the change that r²SCAN+rVV10 gave on a shifted 4×4 k-mesh. The periodic cell is neutral, with one guest, and the sheet free-standing, with no substrate, metal film or field. Energies are static, with no zero-point or thermal terms, and with collinear spin and no spin–orbit coupling.", "search": "The learned potential PET-MAD-S 1.6 proposed the structures: it dropped the atom on up to ten spots of each face (or of one, where they're alike) and put it at 16 random places in the sheet, all within 2.3 Å of the cell's middle, and relaxed 6 ways through, of which 1 had its minima relaxed in DFT. The minima and tops given here were then relaxed in r²SCAN+rVV10, with every atom free and the cell fixed, the tops by a climbing elastic band. The atom was also dropped on any of the usual sites that those lacked in r²SCAN+rVV10 itself. The path is the lowest over all those hops, which may be joined through copies by symmetry. Hops that looked far lower than the highest weren't climbed. No path was tried on which the atom stays behind in place of one of the sheet's, so a lower route may exist.", "lab_check": "The barriers are unchecked, as we found no measured one for a metal's passage through a known opening. Against related measurements, mostly on supported sheets or bulk crystals, r²SCAN+rVV10 missed two of our marks. Taking a top under the free atom's energy plus 0.3 eV as passable, it gave 4 of 5 reported outcomes (3 of them inferred with DFT's help), but not the only one that was blocked, Au at bilayer silica. For K on graphene it gave a binding 46% (0.46 eV) stronger, and a height just over 7% lower, than those on graphite, against marks of 25% and 7%. It met our marks on 6 bond lengths in graphene's holes (1.2% off on average; 4 are EXAFS fits of N-doped carbon powders) and on adatoms' sites and magnetism (5 of 6 right, but not Co's site).", "known_errors": "The search can miss a lower path or minimum. A second one, with other random starts and twice the effort, moved 5 of 58 random cases' barriers by over 0.1 eV: one down by 0.4 eV (53%), and four up by 8 to 14%. Another learned potential led DFT to a barrier over 0.1 eV lower in 2 of 27 (by 4 to 5%), and to such a deeper minimum in 1 of 28 (by 7% of its binding). Cells about twice as large moved 10 barriers by 0.05 eV on average (1.5% of their mean, but 45% of the smallest), and their binding energies by up to 7%, though the cases that depend most on the k-mesh weren't among them. In 4 cases VASP, on the same structures, differed by up to 0.02 eV in the barrier (at most 8%) and up to 0.13 eV in the binding energy (29% of that one).", "definitions": "A minimum counts if the guest has pulled none of the sheet's atoms from its place, or else only where no other was found. A landing is the lowest such one that an atom dropped from that side relaxed into, which can lie within the sheet, or at which the proposed paths stopped at over 0.5 Å from the middle on that side, if the way from there has the same top. A barrier is the path's top over that landing, so it leaves out the energy to get away again afterwards. The binding energy is the free atom's and the empty sheet's, less that of the deepest minimum that counts, which needn't lie on the path. A height is over the sheet's middle plane, as that lies about the atom. The solid metal is Mn started in its antiferromagnetic γ form, which in r²SCAN+rVV10 slides to bcc.", "empty_sheet": {"cell": "C72", "unstrained_lattice_constant_A": 2.455, "faces_are_alike": true, "widest_straight_channel_radius_to_the_nuclei_A": 1.5, "buckling_A": 0.0, "cell_moment_muB": {"r²SCAN+rVV10": 0.0, "HSE06+rVV10": 0.0, "rev-vdW-DF2": 0.0, "RPBE": 0.0}, "work_function_of_the_upper_face_eV": 4.75}, "free_atom_moment_muB": {"r²SCAN+rVV10": 5.0, "HSE06+rVV10": 5.0, "rev-vdW-DF2": 5.0, "RPBE": 5.0}, "outcome": "In r²SCAN+rVV10 the cell's moment is 5 μB at the upper landing and 3 at the top, so the barrier assumes that the spin changes freely on the way.", "energies": {"barrier_from_above_eV": {"r²SCAN+rVV10": 3.03, "HSE06+rVV10": 3.45, "rev-vdW-DF2": 2.49, "RPBE": 3.04}, "binding_energy_eV": {"r²SCAN+rVV10": 0.89, "HSE06+rVV10": 0.54, "rev-vdW-DF2": 0.59, "RPBE": 0.2}, "top_over_the_free_atom_eV": {"r²SCAN+rVV10": 2.14, "HSE06+rVV10": 2.9, "rev-vdW-DF2": 1.9, "RPBE": 2.84}, "deepest_minimum_over_the_solid_metal_eV": {"r²SCAN+rVV10": 2.56}, "top_over_the_solid_metal_eV": {"r²SCAN+rVV10": 5.59}}, "agreement": {"barrier_from_above": "The 4 functionals span 0.96 eV (32% of r²SCAN+rVV10's value), and agree on the sign.", "binding_energy": "The 4 functionals span 0.69 eV (78% of r²SCAN+rVV10's value), and agree on the sign.", "top_over_the_free_atom": "The 4 functionals span 1.00 eV (47% of r²SCAN+rVV10's value), and agree on the sign."}, "rates": {"about": "log₁₀ of the passages a second of an atom at the upper landing, by Arrhenius's law with an assumed, and not calculated, attempt frequency of 10¹³ per second. It leaves out getting away on the far side, and the atom's leaving by easier ways.", "at_100_C": {"r²SCAN+rVV10": -27.9, "HSE06+rVV10": -33.6, "rev-vdW-DF2": -20.6, "RPBE": -28.1, "spread_in_decades": 13.0}, "at_400_C": {"r²SCAN+rVV10": -9.7, "HSE06+rVV10": -12.8, "rev-vdW-DF2": -5.6, "RPBE": -9.8, "spread_in_decades": 7.2}}, "landing_from_above": {"height_A": 2.01, "nearest_neighbours_A": {"C": [2.52, 2.52, 2.52, 2.52, 2.52, 2.52]}, "guest_hirshfeld_moment_muB": 5.53, "guest_bader_charge_e": 0.68, "largest_move_of_a_sheet_atom_A": 0.02, "cell_moment_muB": {"r²SCAN+rVV10": 5.02, "HSE06+rVV10": 5.01, "rev-vdW-DF2": 5.0, "RPBE": 5.0}, "about_the_moments": "On the finer k-mesh r²SCAN+rVV10 gives the cell 5.85 μB, so these moments, and the splitting of any levels, come partly from the coarser one.", "work_function_of_the_upper_face_eV": 4.11}, "top_of_the_path": {"height_A": 0.71, "nearest_neighbours_A": {"C": [1.85, 1.85, 1.9, 1.9, 2.1, 2.1]}, "guest_hirshfeld_moment_muB": 2.78, "guest_bader_charge_e": 1.13, "sheet_bonds_opened": ["C–C from 1.50 to 2.45 Å", "C–C from 1.50 to 2.45 Å"], "largest_move_of_a_sheet_atom_A": 0.75, "cell_moment_muB": {"r²SCAN+rVV10": 3.0, "HSE06+rVV10": 3.0, "rev-vdW-DF2": 3.0, "RPBE": 3.0}, "work_function_of_the_upper_face_eV": 4.54, "energy_of_bending_the_sheet_alone_eV": 7.29}, "path": {"about": "From above to below, in r²SCAN+rVV10, without the finer mesh. Energies count from the landing from above, and the images' include the smearing's entropy.", "steps": [{"minimum_eV": 0.0, "height_A": 2.01, "nearest_neighbours_A": {"C": [2.52, 2.52, 2.52, 2.52, 2.52, 2.52]}}, {"hop": "climbed", "top_eV": 2.93, "images_height_A": [2.01, 1.43, 1.08, 0.71, 0.42, 0.18, -0.27], "images_eV": [0.0, 1.04, 2.91, 2.93, 2.62, 2.57, 2.57], "images_cell_moment_muB": [5.0, 3.0, 3.0, 3.0, 3.0, 3.0, 3.0]}, {"minimum_eV": 2.57, "height_A": -0.27, "nearest_neighbours_A": {"C": [1.91, 1.91, 1.91, 1.91, 1.91, 1.91]}}, {"hop": "climbed", "top_eV": 2.93, "images_height_A": [-0.27, -0.71, -1.1, -1.44, -2.01], "images_eV": [2.57, 2.93, 2.91, 0.97, 0.0], "images_cell_moment_muB": [3.0, 3.0, 3.0, 3.0, 5.0]}, {"minimum_eV": 0.0, "height_A": -2.01, "nearest_neighbours_A": {"C": [2.52, 2.52, 2.52, 2.52, 2.52, 2.52]}}]}, "structures": {"about": "Cartesian positions in Å, from r²SCAN+rVV10, of the guest and of 24 of the sheet's atoms about its way.", "cell": [[15.612, 0.0, 0.0], [-7.806, 13.521, 0.0], [0.0, 0.0, 14.0]], "empty": ["C 0.00 1.50 0.00", "C 1.30 0.75 0.00", "C -1.30 3.76 0.00", "C 0.00 3.00 0.00", "C 2.60 -3.00 0.00", "C 1.30 -0.75 0.00", "C 2.60 -1.50 0.00", "C 2.60 1.50 0.00", "C 3.90 0.75 0.00", "C 1.30 3.76 0.00", "C 2.60 3.00 0.00", "C 3.90 -0.75 0.00", "C -3.90 0.75 0.00", "C -2.60 -3.00 0.00", "C -1.30 -3.76 0.00", "C -3.90 -0.75 0.00", "C -2.60 -1.50 0.00", "C -2.60 1.50 0.00", "C -1.30 0.75 0.00", "C -2.60 3.00 0.00", "C 0.00 -3.00 0.00", "C 1.30 -3.76 0.00", "C -1.30 -0.75 0.00", "C 0.00 -1.50 0.00"], "landing_from_above": ["Mn 0.00 0.00 2.00", "C 0.00 1.52 -0.01", "C 1.31 0.76 -0.01", "C -1.30 3.76 0.00", "C 0.00 3.02 0.00", "C 2.61 -3.01 0.00", "C 1.31 -0.76 -0.01", "C 2.61 -1.51 0.00", "C 2.61 1.51 0.00", "C 3.91 0.75 0.00", "C 1.30 3.76 0.00", "C 2.61 3.01 0.00", "C 3.91 -0.75 0.00", "C -3.91 0.75 0.00", "C -2.61 -3.01 0.00", "C -1.30 -3.76 0.00", "C -3.91 -0.75 0.00", "C -2.61 -1.51 0.00", "C -2.61 1.51 0.00", "C -1.31 0.76 -0.01", "C -2.61 3.01 0.00", "C 0.00 -3.02 0.00", "C 1.30 -3.76 0.00", "C -1.31 -0.76 -0.01", "C 0.00 -1.52 -0.01"], "top_of_the_path": ["Mn 0.09 -0.16 0.87", "C 0.07 1.78 0.07", "C 1.29 1.14 0.16", "C -1.34 3.86 -0.03", "C -0.03 3.19 -0.01", "C 2.72 -3.17 0.01", "C 1.51 -1.28 0.49", "C 2.78 -1.71 0.14", "C 2.62 1.62 0.05", "C 3.90 0.75 0.05", "C 1.31 3.87 -0.04", "C 2.62 3.11 -0.03", "C 3.96 -0.80 0.06", "C -4.01 0.80 -0.04", "C -2.60 -3.00 0.05", "C -1.29 -3.84 0.06", "C -4.00 -0.72 -0.03", "C -2.72 -1.46 0.05", "C -2.75 1.62 -0.01", "C -1.58 0.83 0.07", "C -2.67 3.09 -0.03", "C 0.09 -3.26 0.14", "C 1.39 -3.94 0.01", "C -1.63 -0.55 0.16", "C 0.35 -1.95 0.49"]}, "run_times": ["relaxation with r²SCAN+rVV10 in our DFT code (2 atoms): 4 s on 8 vCPUs (AMD EPYC).", "starting structures, relaxed by the learned potential PET-MAD-S 1.6 (72 atoms): 51 s on 4 vCPUs (AMD EPYC).", "r²SCAN+rVV10 relaxations in our DFT code, with searches for lower electronic states, 7 runs (72 to 73 atoms): 77 to 355 s each on 16 vCPUs (AMD EPYC, Intel Xeon).", "a search for resting places and paths, by the learned potential PET-MAD-S 1.6 (73 atoms): 724 s on 8 vCPUs (AMD EPYC).", "r²SCAN+rVV10 climbing elastic band in our DFT code, with a search for lower electronic states at its top, 2 runs (73 atoms): 796 to 1,291 s each on 16 vCPUs (AMD EPYC, Intel Xeon).", "single points in our DFT code, with searches for lower electronic states, by r²SCAN+rVV10, rev-vdW-DF2, RPBE, 4 runs (1 to 73 atoms): 38 to 689 s each on 16 vCPUs (AMD EPYC).", "HSE06+rVV10 single point in our DFT code, started from r²SCAN+rVV10's, with searches for lower electronic states, 2 runs (73 atoms): 26 to 27 s each on one H100.", "single points in our DFT code, with searches for lower electronic states, by r²SCAN+rVV10 (72 atoms): 397 s on 16 vCPUs (Intel Xeon).", "HSE06+rVV10 single point in our DFT code, started from r²SCAN+rVV10's, with searches for lower electronic states, 2 runs (1 to 72 atoms): 14 to 25 s each on one H200.", "r²SCAN+rVV10 relaxation of the solid metal in our DFT code (2 atoms): 13 s on 8 vCPUs (AMD EPYC)."]}